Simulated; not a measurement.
{"formula": "CuGeIrS4", "space_group": "Imma", "property": "refractive index and optical absorption", "method": {"name": "r²SCAN by independent particles, moved to HSE06's gap, without excitons, local fields, phonons or spin–orbit coupling", "program": "dft", "known_error": "In our tests on 54 crystals with direct gaps over 1.2 eV, it missed the refractive index measured below the gap by 3% on average, while Abbe numbers were about a quarter too high, and absorption near the edge was often only half the measured."}, "notes": ["If p, d or f levels of Ir form a band edge, spin–orbit coupling mixes them, which can brighten a weak or forbidden transition, though not one that parity forbids, and can shrink the spread between polarisations.", "The onsets share the error of HSE06's gap. In our tests on nine compounds of Pd, Pt or Ir without moments, none an oxide, fluoride or chloride, HSE06 missed the measured gap by 0.3 eV on average, either way.", "The remaining notes are on the crystal's structure and ground state.", "r²SCAN puts Cu's and Ag's filled d levels too high, so such a compound's gap is typically 0.6 to 1.1 eV too narrow, and can close."], "caution": "Some of these results are doubtful; see the notes after them.", "structure": {"cell": {"a": 6.984, "b": 7.114, "c": 9.802}, "sites": [["Cu", "4e", 0, 0.25, 0.6214], ["Ge", "4c", 0.25, 0.25, 0.25], ["Ir", "4a", 0, 0, 0], ["S", "8h", 0, 0.0109, 0.2407], ["S", "8i", 0.2246, 0.25, 0.0076]], "relaxed_in": "r²SCAN", "starting_structure": "a guess, made by putting other elements into another crystal's structure, and relaxing or resizing it with learned potentials"}, "values": {"refractive_index_at_long_wavelengths": 3.26, "electronic_permittivity": 10.6, "refractive_index_at_589_nm": 3.75, "refractive_index_at_589_nm_by_polarisation": {"along a": 3.63, "along b": 3.91, "along c": 3.71}, "birefringence_at_long_wavelengths": 0.128, "birefringence_at_589_nm": 0.289, "abbe_number": null, "onset_of_direct_absorption_at_1_per_μm_eV": 1.58, "onset_above_band_gap_eV": 0.22, "onset_of_direct_absorption_at_10_per_μm_eV": 2.29, "direct_absorption_at_589_nm_per_μm": 8.0, "efficiency_of_an_ideal_solar_cell_0.5_μm_thick_by_direct_absorption_percent": 25.8}, "ground_state": {"method": "r²SCAN", "program": "dft", "energy_above_hull_meV_per_atom": 0, "magnetic_order": "none"}, "notes_on_the_results": {"notes": ["Every transition is moved up by 0.57 eV, which makes the least direct gap 1.42 eV, as in HSE06. The band gap in HSE06 is 1.36 eV, and without phonons nothing is absorbed between the two.", "The transition across r²SCAN's least direct gap, at Γ, is forbidden or nearly so: its Kane energy 2|p|²/m is under 0.01 eV. The first transition at that point whose mean Kane energy is 1 eV or more lies 0.50 eV higher.", "Some polarisation reaches 1 per μm at 1.55 eV, and at 1.68 eV all of them do, a spread of 0.13 eV. By axis, it is first reached at 1.62 eV along a, 1.68 eV along b and 1.55 eV along c.", "Up to 8 eV, the mean ε₂, smoothed, has peaks of 12 at 3.8 eV and 11 at 6.3 eV.", "Light of 589 nm lies above the direct gap, so the index there is the real part of a complex one, which we haven't tested and which can change fast with the wavelength. The mean index rises by 0.2514 from 656 to 486 nm, for an Abbe number of 10.9, which doesn't count, since the crystal absorbs at or near those wavelengths.", "Sunlight (AM1.5G) offers 34.4 mA/cm² above the band gap of 1.36 eV, of which a film 500 nm thick on a mirror, with no reflection at its front, absorbs 26.5 by direct transitions. With only the radiative loss of a perfect absorber with that gap, a film's efficiency would be 25.8%."]}, "run_times": {"this_property": ["HSE06 single point with band energies (14 atoms, 4×4×4 k-mesh, bands at 2 k-points): 38 s on 16 vCPUs (AMD EPYC).", "r²SCAN single point with independent-particle optics, 2 runs (14 atoms, 5×5×5 k-mesh): 18 s (1 k-point for the optics, 30 empty bands) and 6.5 min (60 empty bands) on 4 vCPUs (AMD EPYC).", "Together these used 37 vCPU-minutes."]}}